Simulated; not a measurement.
{"formula": "LaPtGa", "space_group": "Pnma", "property": "phonon spectrum", "method": {"name": "harmonic phonons by finite displacements in r²SCAN", "program": "Our DFT code for the forces and phonopy 4.13 for the interpolation, with our own scripts for the force constants and sums", "known_error": "In our tests on crystals that r²SCAN makes metals without moments, the entropy at 298 K was typically 2% from the measured one and at worst 13% too low (13 crystals), the highest optical frequency at Γ, without any longitudinal shift, typically 4% and at worst 14% (14), and the zone's boundary wasn't tested."}, "notes": ["The force constants are from frozen waves at 9 distinct wavevectors, on a superlattice that is at least 17 Å across.", "The electrons are smeared by 0.15 eV, which weakens any anomaly that comes from the Fermi surface.", "The sums over the modes are given whether or not the crystal survives to each temperature, and leave out anharmonicity, thermal expansion and the electrons' part.", "The k-points can move a metal's low modes far: in our tests a denser mesh raised one by half in one metal, and made a large imaginary one real in another.", "An instability that the Fermi surface causes between the calculated wavevectors could be missed, as could a weak one to a uniform strain.", "The Debye temperature is that of a Debye spectrum with the same mean frequency, and can lie far from the usual one, which rests on the sound waves.", "The dispersion's lines are in the reciprocal axes of the conventional cell, and run from Γ up to the wave that doubles the primitive cell. A point with * is interpolated, which is least sure for the lowest branches, and can make a real mode imaginary.", "Wavevectors q are in the reciprocal axes of the conventional cell.", "The values leave out spin–orbit coupling."], "caution": "The crystal's structure or ground state is in some doubt; see the notes after the results.", "values": {"has_imaginary_modes": false, "highest_frequency_cm-1": 184, "optical_frequencies_at_gamma_cm-1": [44, 67, 68, 68, 68, 72, 74, 78, 78, 82, 84, 86, 86, 97, 97, 98, 99, 101, 108, 110, 114, 139, 142, 144, 151, 159, 162, 162, 164, 172, 172, 176, 183], "frequencies_at_zone_boundary_cm-1": {"q = (0, 0, 1/2)": [29, 29, 41, 41, 63, 63, 67, 67, 72, 72, 77, 77, 83, 83, 84, 84, 95, 95, 101, 101, 110, 110, 111, 111, 140, 140, 145, 145, 159, 159, 170, 170, 170, 170, 178, 178], "q = (1/2, 0, 0)": [33, 33, 34, 34, 66, 66, 70, 70, 73, 73, 80, 80, 86, 86, 89, 89, 96, 96, 97, 97, 106, 106, 112, 112, 132, 132, 149, 149, 160, 160, 167, 167, 170, 170, 178, 178], "q = (0, 1/2, 1/2)": [43, 43, 59, 59, 66, 66, 69, 69, 77, 77, 82, 82, 87, 87, 89, 89, 94, 94, 94, 94, 102, 102, 125, 125, 126, 126, 146, 146, 163, 163, 171, 171, 179, 179, 181, 181], "q = (1/2, 0, 1/2)": [46, 46, 47, 47, 54, 54, 56, 56, 75, 75, 78, 78, 86, 86, 94, 94, 96, 96, 103, 103, 112, 112, 113, 113, 128, 128, 145, 145, 162, 162, 167, 167, 170, 170, 177, 177], "q = (0, 1/2, 0)": [47, 47, 58, 58, 64, 64, 67, 67, 74, 74, 84, 84, 86, 86, 89, 89, 98, 98, 100, 100, 106, 106, 110, 110, 133, 133, 139, 139, 161, 161, 177, 177, 180, 180, 184, 184], "q = (1/2, 1/2, 0)": [52, 52, 52, 52, 66, 66, 66, 66, 78, 78, 78, 78, 87, 87, 87, 87, 97, 97, 97, 97, 108, 108, 108, 108, 133, 133, 133, 133, 168, 168, 168, 168, 183, 183, 183, 183], "q = (1/2, 1/2, 1/2)": [56, 56, 56, 56, 66, 66, 66, 66, 78, 78, 78, 78, 87, 87, 87, 87, 98, 98, 98, 98, 102, 102, 102, 102, 142, 142, 142, 142, 170, 170, 170, 170, 178, 178, 178, 178]}, "dispersion_cm-1": {"(ζ, 0, 0)": {"ζ = 0": [0, 0, 0, 44, 67, 68, 68, 68, 72, 74, 78, 78, 82, 84, 86, 86, 97, 97, 98, 99, 101, 108, 110, 114, 139, 141, 144, 151, 159, 162, 162, 164, 172, 172, 176, 182], "ζ = 1/4*": [15, 16, 37, 46, 55, 68, 68, 72, 73, 74, 80, 81, 81, 84, 88, 89, 92, 97, 100, 101, 103, 103, 107, 122, 132, 137, 147, 150, 159, 162, 165, 165, 170, 174, 175, 181], "ζ = 1/2": [33, 33, 34, 34, 66, 66, 70, 70, 73, 73, 80, 80, 86, 86, 89, 89, 96, 96, 97, 97, 106, 106, 112, 112, 132, 132, 149, 149, 160, 160, 167, 167, 170, 170, 178, 178]}, "(0, ζ, 0)": {"ζ = 0": [0, 0, 0, 44, 67, 68, 68, 68, 72, 74, 78, 78, 82, 84, 86, 86, 97, 97, 98, 99, 101, 108, 110, 114, 139, 141, 144, 151, 159, 162, 162, 164, 172, 172, 176, 182], "ζ = 1/4*": [28, 39, 49, 60, 63, 66, 68, 71, 73, 76, 77, 79, 82, 84, 86, 90, 92, 93, 100, 101, 101, 103, 108, 117, 134, 135, 141, 143, 157, 170, 171, 172, 172, 178, 179, 183], "ζ = 1/2": [47, 47, 58, 58, 64, 64, 67, 67, 74, 74, 84, 84, 86, 86, 89, 89, 98, 98, 100, 100, 106, 106, 110, 110, 133, 133, 139, 139, 161, 161, 177, 177, 180, 180, 184, 184]}, "(0, 0, ζ)": {"ζ = 0": [0, 0, 0, 44, 67, 68, 68, 68, 72, 74, 78, 78, 82, 84, 86, 86, 97, 97, 98, 99, 101, 108, 110, 114, 139, 141, 144, 151, 159, 162, 162, 164, 172, 172, 176, 182], "ζ = 1/4*": [13, 21, 36, 41, 58, 62, 69, 73, 73, 74, 75, 79, 79, 81, 91, 91, 93, 93, 95, 103, 105, 110, 110, 113, 140, 140, 143, 150, 159, 160, 166, 166, 171, 173, 174, 182], "ζ = 1/2": [29, 29, 41, 41, 63, 63, 67, 67, 72, 72, 77, 77, 83, 83, 84, 84, 95, 95, 101, 101, 110, 110, 111, 111, 140, 140, 145, 145, 159, 159, 170, 170, 170, 170, 178, 178]}}, "density_of_states": {"bin_width_cm-1": 10, "percent_of_modes": [0, 0, 1, 2, 5, 4, 8, 11, 12, 10, 8, 4, 1, 5, 5, 1, 8, 10, 4]}, "mean_frequency_cm-1": 107, "mean_frequency_by_element_cm-1": {"La": 101, "Pt": 78, "Ga": 142}, "debye_temperature_of_the_mean_frequency_K": 205, "widest_gap_cm-1": 6, "branch_groups": [{"branches": 28, "range_cm-1": [0, 151], "kinetic_energy_percent": {"Pt": 42, "La": 37, "Ga": 21}}, {"branches": 8, "range_cm-1": [157, 184], "kinetic_energy_percent": {"Ga": 78, "La": 19}}], "zero_point_energy_meV_per_atom": 19.9, "vibrational_free_energy_meV_per_atom": {"50 K": 19, "100 K": 12, "200 K": -17, "298 K": -57, "600 K": -225, "1000 K": -507}, "vibrational_entropy_J_per_K_mol_atoms": {"50 K": 7.4, "100 K": 19.1, "200 K": 34.5, "298 K": 44.1, "600 K": 61.3, "1000 K": 74.0}, "isochoric_heat_capacity_J_per_K_mol_atoms": {"50 K": 12.7, "100 K": 20.2, "200 K": 23.6, "298 K": 24.3, "600 K": 24.8, "1000 K": 24.9}, "isochoric_specific_heat_at_298_K_J_per_g_K": 0.181, "mean_on_site_force_constant_N_per_m": {"La": 95, "Pt": 76, "Ga": 89}, "rms_displacement_along_one_axis_at_298_K_Å": {"La": 0.097, "Pt": 0.097, "Ga": 0.1}, "rms_displacement_along_one_axis_at_0_K_Å": {"La": 0.038, "Pt": 0.035, "Ga": 0.045}, "rms_displacement_by_axis_at_298_K_Å": {"La": {"a": 0.095, "b": 0.098, "c": 0.098}, "Pt": {"a": 0.101, "b": 0.091, "c": 0.099}, "Ga": {"a": 0.11, "b": 0.095, "c": 0.094}}}, "structure": {"cell": {"a": 7.28, "b": 4.54, "c": 7.839}, "sites": [["La", "4c", 0.0244, 0.25, 0.1948], ["Pt", "4c", 0.2848, 0.25, 0.9002], ["Ga", "4c", 0.1623, 0.25, 0.5746]], "relaxed_in": "r²SCAN", "starting_structure": "a calculated one from the Materials Project"}, "ground_state": {"method": "r²SCAN", "program": "our DFT code", "energy_above_hull_meV_per_atom": 0, "magnetic_order": "none"}, "notes_on_the_results": {"notes": ["The zone's boundary is listed only where a wave doubles the cell. The softest mode there has 46% of its kinetic energy on Pt, 37% on La and 17% on Ga, and moves the atoms mostly along a.", "The remaining notes are on the crystal's structure and ground state.", "Only estimates put some other structures of this formula higher, so one may still be lower. They rest partly on a stored DFT result in ABINIT's r²SCAN, shifted by a fit to the scale of our DFT code's r²SCAN, and partly on a structure that a learned potential relaxed, and DFT didn't."]}, "run_times": {"this_property": ["Our DFT code, r²SCAN single point, 69 runs: from 32 s (12 atoms, 432 k-points) to 10 min (48 atoms, 108 k-points) on 16 vCPUs, summing to 3.5 h.", "phonopy, phonon spectrum and thermal properties from given force constants (12 atoms): 3 s on 4 vCPUs (Intel Xeon).", "phonopy, phonon density of states from given force constants (12 atoms): 4 s on 4 vCPUs (Intel Xeon).", "phonopy, phonon dispersion from given force constants (12 atoms): 1 s on 4 vCPUs (Intel Xeon).", "Together these used 56 vCPU-hours."]}}